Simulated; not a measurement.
{"formula": "NbBi2", "space_group": "I4/mcm", "property": "plasma frequency and Fermi velocity", "method": {"name": "r²SCAN+rVV10", "program": "The DFT code and BoltzTraP2 26.3.1", "known_error": "In our tests on 28 metals, its plasma frequencies missed the measured ones by 13% in the median and were mostly too high, most of all in the magnets Fe and FeSn, at 1.7 and 2.6 times the measured."}, "notes": ["BoltzTraP2 interpolated the bands from 138 irreducible k-points. The sums over the Fermi surface are at 300 K, without spin–orbit coupling. The plasma frequency is Drude's, unscreened. All electrons are taken to have one mean free path λ, which isn't calculated. Correlations that make electrons heavier are left out."], "caution": "The crystal's structure or ground state is in some doubt; see the notes after the results.", "structure": {"cell": {"a": 7.016, "c": 5.936}, "sites": [["Nb", "4a", 0, 0, 0.25], ["Bi", "8h", 0.1557, 0.6557, 0]], "relaxed_in": "r²SCAN+rVV10", "starting_structure": "a calculated one from the Alexandria database"}, "values": {"plasma_frequency_eV": 3.66, "rms_fermi_velocity_1e5_m_per_s": 4.38, "resistivity_times_mean_free_path_1e-16_ohm_m2": 17.5, "lowest_plasma_frequency_eV": 2.98, "highest_plasma_frequency_eV": 4.74, "resistivity_times_mean_free_path_along_best_axis_1e-16_ohm_m2": 11.1, "resistivity_times_mean_free_path_along_worst_axis_1e-16_ohm_m2": 24.6}, "ground_state": {"method": "r²SCAN+rVV10", "program": "dft", "energy_above_hull_meV_per_atom": 88, "magnetic_order": "none"}, "notes_on_the_results": {"notes": ["The plasma frequency is 2.98 eV in the ab plane and 4.74 along c, with a root mean square of 3.66. On their own k-mesh, these sums have 0.65 states per eV and atom at the Fermi level.", "The resistivity times λ is 24.6 × 10⁻¹⁶ Ω m² in the ab plane and 11.1 along c, with a harmonic mean of 17.5.", "The remaining notes are on the crystal's structure and ground state.", "Another structure of this formula, one built by analogy with a form of NbSb₂, in space group C2/m, lies 44 meV per atom below the crystal."]}, "run_times": {"this_property": ["r²SCAN+rVV10 single point with band energies, 2 runs (6 atoms, 7×7×7 k-mesh): 22 s (bands at 59 k-points) and 34 s (bands at 138 k-points) on 4 vCPUs (Intel Xeon).", "r²SCAN+rVV10 single point with band energies (6 atoms, 7×7×7 k-mesh, bands at 320 k-points): 13 s on 16 vCPUs (Intel Xeon).", "BoltzTraP2, band interpolation and Boltzmann transport, 2 runs (6 atoms, 6 bands): 6 s (59 irreducible k-points) and 8 s (138 irreducible k-points) on 4 vCPUs (Intel Xeon).", "Together these used 8.1 vCPU-minutes."]}}